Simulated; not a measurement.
{"material": "amorphous Zn₆₆Si₂₂Ga₁₂ oxide", "nominal_atomic_percent": {"Ga": 5.26, "O": 56.14, "Si": 9.65, "Zn": 28.95}, "how_its_cells_were_made": "The learned potential PET-MAD-S 1.6 cooled 6 melts of about 99 atoms (starting temperature 3400 to 3900 K) at 75 to 86 K/ps, with its pressure corrected to DFT's, to 45% of their starting temperature, and then to 300 K in a few ps. VASP, in r²SCAN+rVV10 without spin, then relaxed each glass's atoms and volume at 0 K. Springs kept the hot anions from pairing. So fast a quench leaves more disorder than a real glass has, and the composition may really crystallise or unmix.", "cell": "Number 1 of 6. One cell's values scatter about the glass's.", "atoms_in_the_cell": {"Ga": 6, "O": 56, "Si": 9, "Zn": 29}, "structure": {"method": "A learned potential's quench, last relaxed in r²SCAN+rVV10 by our DFT code.", "cubic_cell_side_angstrom": 10.751, "positions_angstrom": {"Ga": [[2.46, 8.68, 1.46], [0.27, 8.0, 8.18], [0.08, 2.84, 6.85], [5.22, 7.75, 2.24], [6.76, 2.12, 2.08], [6.34, 10.13, 6.11]], "O": [[8.63, 5.86, 2.08], [1.59, 3.06, 5.85], [10.57, 1.54, 0.24], [10.16, 6.45, 9.25], [1.63, 9.31, 7.8], [5.67, 2.44, 9.36], [2.66, 8.83, 10.36], [6.92, 8.68, 2.26], [5.2, 8.61, 6.33], [6.83, 4.89, 9.5], [1.29, 5.12, 2.41], [6.26, 5.82, 4.81], [3.32, 6.91, 5.28], [10.45, 2.74, 3.3], [10.66, 4.58, 7.52], [6.65, 3.18, 6.45], [5.09, 8.82, 0.62], [2.43, 0.74, 6.82], [2.73, 10.39, 2.12], [4.09, 4.27, 0.4], [1.15, 4.33, 9.88], [0.83, 8.16, 2.16], [8.24, 2.65, 8.97], [3.38, 4.51, 3.83], [7.84, 3.3, 3.6], [10.53, 7.61, 6.46], [6.2, 0.4, 4.6], [5.32, 2.73, 3.08], [7.92, 0.7, 2.26], [2.6, 1.37, 9.97], [9.74, 4.92, 4.58], [9.38, 8.83, 3.47], [4.59, 9.89, 9.02], [4.79, 8.62, 3.79], [4.22, 2.46, 6.09], [7.78, 7.82, 10.11], [1.68, 6.5, 8.33], [7.3, 3.16, 0.68], [10.72, 1.62, 8.16], [2.46, 2.52, 1.71], [7.79, 9.09, 5.52], [2.83, 9.43, 5.32], [3.4, 7.2, 1.98], [4.56, 7.12, 9.44], [2.68, 1.41, 4.21], [7.84, 10.5, 10.14], [9.36, 2.55, 5.76], [0.12, 10.69, 2.38], [5.36, 1.05, 1.09], [4.69, 5.04, 7.22], [6.94, 0.41, 7.46], [5.84, 5.99, 1.82], [9.47, 9.01, 0.84], [0.46, 10.32, 5.44], [7.97, 6.35, 7.06], [9.87, 9.25, 8.96]], "Si": [[1.75, 10.06, 6.37], [4.05, 8.35, 5.17], [0.56, 5.39, 8.8], [10.32, 9.16, 2.23], [7.05, 3.3, 9.86], [4.27, 8.62, 10.01], [9.32, 3.36, 4.3], [2.76, 1.94, 5.75], [8.76, 9.12, 10.11]], "Zn": [[9.67, 1.49, 1.97], [4.6, 4.42, 2.33], [3.53, 6.3, 8.0], [7.95, 7.38, 1.32], [9.34, 1.12, 9.55], [5.91, 2.29, 4.89], [9.73, 5.9, 6.23], [6.72, 5.01, 6.66], [8.18, 6.28, 8.99], [6.1, 0.35, 9.16], [9.75, 8.97, 5.38], [4.14, 2.3, 0.05], [4.36, 5.17, 5.31], [3.96, 1.24, 2.6], [2.55, 6.26, 3.43], [6.92, 7.42, 5.66], [1.71, 3.31, 3.41], [1.57, 0.91, 1.01], [7.99, 1.98, 7.09], [7.58, 9.95, 3.62], [5.04, 3.15, 7.66], [5.35, 5.69, 10.61], [7.24, 5.22, 3.22], [2.17, 4.37, 0.83], [2.64, 10.51, 9.02], [0.98, 2.41, 9.62], [10.31, 5.59, 2.62], [1.54, 10.64, 3.73], [6.51, 10.22, 1.07]]}}, "density": {"method": "The volume that VASP's r²SCAN+rVV10 gave after the learned potential's quench.", "known_error": "It was 4% from the measured density (root mean square) in 45 oxide glasses and dense films.", "g_per_cm3": 4.63}, "thermal_conductivity": {"method": "Calculated by the harmonic theory of Allen and Feldman, in r²SCAN+rVV10 without spin, by our plane-wave PAW DFT code. That relaxed the cell's atoms again at its volume, to 0.003 eV/Å, and found its force constants by perturbation theory, at 500 eV and Γ. They were interpolated to 4×4×4 wavevectors, with the long-ranged forces of the Born charges. A mode's diffusivity sums its couplings to the others by the heat flux, and we gave that sum's delta function a Gaussian's standard deviation of 1.1 meV, which is four spacings of the lower half of the modes. The modes have Bose–Einstein statistics, and the structure is frozen at every temperature. Anharmonicity, the long free paths of sound waves, any electrons' heat and a film's interfaces are left out.", "known_error": "It usually reads low, and it failed its check on films. For about 55 bulk oxide glasses at room temperature, it gave a median 0.8 of the measured value, and 0.65 to 1.1 for eight in ten. About a quarter of those were measured as diffusivities, which we multiplied by our own heat capacities. For 19 oxide and nitride films the median was 0.8 too, but that range was 0.5 to 1.6, and it predicted the changes between one laboratory's films no better than assuming none. In–Zn and In–Ga–Zn oxides read 0.45 to 0.75, and no oxide of Hf or Zr could be checked. Other temperatures are nearly unchecked, and the cold values can be much lower still, as Si₃N₄'s was at 100 K.", "at_300_k_w_per_m_k": 0.685, "along_x_y_and_z_at_300_k_w_per_m_k": [0.675, 0.689, 0.693], "by_temperature_w_per_m_k": {"100 K": 0.419, "150 K": 0.532, "200 K": 0.604, "250 K": 0.652, "300 K": 0.685, "400 K": 0.727, "500 K": 0.751, "600 K": 0.766}}, "dielectric_response": {"method": "Perturbation theory in r²SCAN+rVV10 by our DFT code, on a shifted 2×2×2 mesh, with the ions' part from the harmonic modes at Γ. One soft mode can dominate that part in a cell.", "known_error": "These weren't themselves checked against measurements. In 356 oxide cells both constants were a median 2% above those of a method in VASP, whose static constant erred by about 25% against measured oxides. That one was 1.6 to 1.8 times too high for five of nine films with much La or Zr, and only 0.4 to 0.6 of the four highest measured constants, those of Nb₂O₅, SrTa₂O₆, LaLuO₃ and a bismuth borate.", "electronic_dielectric_constant": 3.36, "static_dielectric_constant": 9.88, "mean_born_charges_e": {"Ga": 2.85, "O": -1.89, "Si": 3.16, "Zn": 2.08}}, "run_times": ["r²SCAN+rVV10 relaxation, perturbation theory with a field and Allen–Feldman sums in our DFT code (100 atoms): 691 s on 16 vCPUs (AMD EPYC)."]}